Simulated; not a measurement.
{"formula": "RbK2Sn2Cl7", "space_group": "Imm2", "property": "spin–orbit splittings at the band edges", "method": {"name": "r²SCAN with spin–orbit coupling", "program": "dft", "known_error": "In our tests on 11 semiconductors with no atom heavier than tellurium, r²SCAN's split-off energies were typically 5% under the measured ones (in Carrier and Wei, arXiv:cond-mat/0403409), while its gaps are usually too narrow, and its spin splittings have had only one test against measurement (Sakano et al., arXiv:1205.3005)."}, "notes": ["The bands, and so the gap, were made self-consistent with spin–orbit coupling, with no atom moved.", "Coordinates of k are in the reciprocal axes of the conventional cell.", "The remaining notes are on the crystal's structure and ground state.", "The gap of a halide in r²SCAN+rVV10 is typically 25 to 35% too narrow, by our tests.", "With spin–orbit coupling a gap in r²SCAN+rVV10 is usually too narrow, so it needn't be nearer the real one than the gap without."], "caution": "The crystal's structure or ground state is in some doubt; see the notes after the results.", "values": {"r²SCAN_gap_without_the_coupling_eV": 2.6, "r²SCAN_gap_with_the_coupling_eV": 2.48, "valence_top_at": "near k = (0.49, 0.51, 0.5)", "conduction_bottom_at": "near k = (0.47, 0.51, 0.5)", "valence_spin_splitting_meV": 8, "valence_spin_splitting_coefficient_α_eV_Å": 0.32, "conduction_spin_splitting_meV": 110, "conduction_spin_splitting_coefficient_α_eV_Å": 1.4}, "structure": {"cell": {"a": 5.665, "b": 22.945, "c": 6.15}, "sites": [["Rb", "2a", 0, 0, 0], ["K", "4d", 0, 0.2714, 0.2773], ["Sn", "4d", 0, 0.3828, 0.8438], ["Cl", "2b", 0, 0.5, 0.8965], ["Cl", "4d", 0, 0.1225, 0.3138], ["Cl", "4d", 0, 0.2613, 0.7684], ["Cl", "4d", 0, 0.4028, 0.4413]], "relaxed_in": "r²SCAN+rVV10", "starting_structure": "a calculated one from the Alexandria database"}, "ground_state": {"method": "r²SCAN+rVV10", "program": "dft", "energy_above_hull_meV_per_atom": 64, "magnetic_order": "none"}, "notes_on_the_results": {"notes": ["Without the coupling, neither edge is a threefold level that lies clear of the other bands, so no split-off energy is given.", "Spins at the valence edge: the band's two branches lie 7.8 meV apart. The edge lies 0.134 Å⁻¹ from the zone-boundary point k = (0.5, 0, 0.5), where time reversal makes them meet, and 2.1 meV higher than the band there. Near that point they part by 2αk, with a linear coefficient α of 0.32 eV Å along [1 0 0] and next to nothing across it. The edge was found in a direction in which α is under 0.05 eV Å. The spins keep mostly to one axis, along [0 1 0]. Their component along it makes up 100% of their squared length, with each direction of k weighted by its splitting squared. Rashba's pattern makes up 50% of the spins' squared length, with the same weights.", "Spins at the conduction edge: the band's two branches lie 106 meV apart. The edge lies 0.139 Å⁻¹ from the zone-boundary point k = (0.5, 0, 0.5), where time reversal makes them meet, and 33 meV lower than the band there. Near that point they part by 2αk, with a linear coefficient α of 1.36 eV Å roughly along [1 0 0], 0.30 along [0 1 0], and next to nothing at right angles to both. The edge's offset is partly in a direction with less splitting, and parts the levels only as 0.045 Å⁻¹ would at the largest α. The spins keep mostly to one axis, along [0 1 0]. Their component along it makes up 96% of their squared length, with each direction of k weighted by its splitting squared. Rashba's pattern makes up 51% of the spins' squared length, with the same weights.", "The remaining notes are on the crystal's structure and ground state.", "The crystal's relaxation moved far from the starting structure."]}, "run_times": {"this_property": ["r²SCAN single point, 2 runs (12 atoms): 15 s (25 k-points) and 24 s (100 k-points) on 4 vCPUs (Intel Xeon).", "r²SCAN single point with band energies (12 atoms, 25 k-points, bands at 49 k-points): 11 s on 16 vCPUs (Intel Xeon).", "r²SCAN single point with band energies, 2 runs (12 atoms, 25 k-points): 23 s (bands at 8 k-points) and 25 s (bands at 11 k-points) on 4 vCPUs (Intel Xeon).", "r²SCAN+SOC single point with band energies (12 atoms, 25 k-points, with a search for the band edges over many further k-points): 57 s on 16 vCPUs (Intel Xeon).", "Together these used 24 vCPU-minutes."]}}